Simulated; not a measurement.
{"formula": "MnSb2N4H8S4", "space_group": "C2/c", "property": "band gap", "method": {"name": "HSE06, without phonons or spin–orbit coupling, but for the values that name the coupling", "program": "dft", "known_error": "In our tests on eight chalcogenides of divalent manganese, HSE06 missed the measured gap by 0.3 eV on average, and was about 1 eV too narrow in the one oxide."}, "notes": ["That is with the moments along c, and is only an estimate, since a magnet's band edges may be other states in the two methods.", "Coordinates of k are in the reciprocal axes of the conventional cell.", "The remaining notes are on the crystal's structure and ground state.", "r²SCAN+rVV10 can choose the wrong magnetic order, or give one to a crystal that really has none."], "values": {"band_gap_eV": 1.99, "gap_type": "direct", "valence_top_at": "zone-boundary point k = (1, 0, 0)", "conduction_bottom_at": "zone-boundary point k = (1, 0, 0)", "least_direct_gap_eV": 1.99, "band_gap_with_spin_orbit_eV": 1.96}, "structure": {"cell": {"a": 19.521, "b": 4.354, "c": 11.715, "beta": 92.6}, "sites": [["Mn", "4a", 0, 0, 0], ["Sb", "8f", 0.1973, 0.1344, 0.1397], ["N", "8f", 0.0352, 0.3629, 0.3789], ["N", "8f", 0.0682, 0.3669, 0.9269], ["H", "8f", -0.009, 0.4367, 0.3377], ["H", "8f", 0.0658, 0.2674, 0.3195], ["H", "8f", 0.0975, 0.2732, 0.8653], ["H", "8f", 0.1008, 0.4482, 0.9906], ["S", "8f", 0.0947, 0.1707, 0.6538], ["S", "8f", 0.2055, 0.2512, 0.3458]], "relaxed_in": "r²SCAN+rVV10", "starting_structure": "a measured one from the Crystallography Open Database"}, "ground_state": {"method": "r²SCAN+rVV10", "program": "dft", "energy_above_hull_meV_per_atom": 109, "band_gap_eV": 1.03, "band_gap_with_spin_orbit_eV": 1.0, "magnetic_order": "antiferromagnetic"}, "notes_on_the_results": {"notes": ["The conduction bands are as low at Γ, to within 0.01 eV.", "The gap with spin–orbit coupling is HSE06's, less the 0.03 eV that the coupling takes from the gap in r²SCAN+rVV10 on this structure."]}, "run_times": {"this_property": ["HSE06 single point with band energies (38 atoms, 25 k-points, bands at 6 k-points, spin-polarised): 79 s on 16 vCPUs (AMD EPYC)."]}}